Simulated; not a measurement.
{"formula": "SmVO4", "space_group": "I4_1/amd", "property": "orbital make-up of the electronic states", "method": {"name": "r²SCAN, with Löwdin's projections of the states", "program": "our DFT code", "known_error": "In our tests on 61 crystals, our DFT code and VASP agreed within 0.05 eV on a centre and 1 point on a share nine times in ten, but another choice of orbitals often changes a share by 10 to 60% of itself, and typically moves a centre by 0.1 eV, or by 0.3 for an early metal's d and 0.7 for a metal's p."}, "notes": ["Our DFT code projects the states on free atoms' orbitals, made orthogonal by Löwdin's method, and our own script averages over energy, so counts and shares are approximate.", "A shell's centre is the mean energy of the middle 80% of its filled states, over all its element's atoms, and its marks are the means around their 10% and 90% points. Its count includes its share of the bonds, so a formally empty shell has one too.", "What a shell has below the lowest energy that is counted, as in the 2s bands of N, O and F, is left out, so its count can be short.", "Energies are from the valence-band top, and states are counted down to −12 eV. A shell may have gaps between its marks, so its centre is a mean and needn't be a level. Weight in a distant band can pull a mark far out, and the centre too.", "The shares of the highest filled and the lowest empty state are means over any states that are degenerate with them. Those within 0.3 eV can differ, since a flatter band nearby can outweigh that state.", "The rest of the states lies in shells that aren't named, such as most elements' outer s, or in no orbital, as between the atoms. Most metals' empty p shells aren't projected on, so their neighbours' counts and shares take in part of that weight.", "The d shell of Sm is wide enough to take in part of the neighbours' states, so its weight in the filled states can be too high.", "The remaining notes are on the crystal's structure and ground state.", "Sm is calculated as trivalent, with its 4f electrons held in the core, so their moment and levels are left out. Its PAW file is pslibrary's, regenerated with an added f projector that was set by agreement with VASP.", "Sm's empty 4f level may really lie below the conduction band, and narrow the gap.", "The gap in r²SCAN is usually too narrow, unless a real 4f level lies inside it."], "structure": {"origin_choice": 2, "cell": {"a": 7.271, "c": 6.369}, "sites": [["Sm", "4a", 0, 0.75, 0.125], ["V", "4b", 0, 0.25, 0.375], ["O", "16h", 0, 0.069, 0.204]], "relaxed_in": "r²SCAN", "starting_structure": "a measured one from the Crystallography Open Database"}, "values": {"filled_shells": {"Sm 5d": {"electrons_per_atom": 1.1, "centre_eV": -2.48, "lower_mark_eV": -3.6, "upper_mark_eV": -1.0}, "V 3d": {"electrons_per_atom": 2.9, "centre_eV": -2.91, "lower_mark_eV": -3.7, "upper_mark_eV": -1.9}, "O 2p": {"electrons_per_atom": 4.8, "centre_eV": -1.83, "lower_mark_eV": -3.5, "upper_mark_eV": -0.4}}, "shares_within_0.3_eV_of_the_valence_band_top_percent": {"O 2p": 98, "Sm 5d": 1, "the rest": 1}, "shares_within_0.3_eV_of_the_conduction_band_bottom_percent": {"V 3d": 68, "Sm 5d": 20, "O 2p": 12, "the rest": 1}, "shares_of_the_highest_filled_state_percent": {"O 2p": 99, "the rest": 1}, "shares_of_the_lowest_empty_state_percent": {"V 3d": 69, "Sm 5d": 23, "O 2p": 7, "the rest": 1}}, "ground_state": {"method": "r²SCAN", "program": "our DFT code", "energy_above_hull_meV_per_atom": 0, "magnetic_order_without_4f_moments": "none"}, "run_times": {"this_property": ["Our DFT code, r²SCAN single point with density of states (12 atoms, 6×6×6 k-mesh, 12×12×12 k-mesh for the density of states): 11 s on 16 vCPUs (AMD EPYC)."]}}